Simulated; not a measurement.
{"material": "amorphous Ta₀.₆Ga₀.₄O₂.₁ on 4H-SiC", "family": "amorphous insulators on GaN and silicon carbide", "design": {"channel": "4H-SiC", "host": "Ta", "guest": "Ga", "share": 0.4, "nitrogen": 0}, "what": "one cell of amorphous Ta₀.₆Ga₀.₄O₂.₁", "formula": "Ga14Ta20O71", "method": "Quenched from the melt with the learned potential PET-MAD, which also gave the vibrations, and relaxed with its cell in r²SCAN (our DFT code). The gap with vibrations is from one snapshot, so its difference from the gap at rest is noisy. A gap is at Γ. It passes over one filled level for every 20 anions, and up to as many empty ones that are spread over fewer than ten atoms. The optical permittivity is from r²SCAN in VASP.", "check_against_measurements": {"summary": "Barriers for holes were compared with 18 photoemission values from three groups, mostly of simple oxides on GaN. A change of insulator within one group's values was 0.63 eV off, against 1.03 eV for predicting no change, but among the metal oxides alone it was hardly better than predicting no change. Barriers for electrons failed the same check (1.6 eV off, no better than no change), and oxynitrides, the interface's own dipole and the other properties are unchecked.", "properties": {"barrier for holes": {"bar": "missed, with an error in a change of 0.63 eV, where 0.5 was allowed and predicting no change gives 1.03", "least_change_taken_as_resolved": "0.65 eV"}}, "failed": {"barrier for electrons": "an error in a change of 1.63 eV, against a bar of 0.50 and 1.60 for predicting no change"}}, "known_limit": "Against 12 measured cases on GaN and SiC, ten of this method's conduction edges were within about 0.8 eV, as often high as low. MgO's was about 3 eV too low, and that of an oxide of Al and Ti 1.5 eV too high. So a change in the barrier for electrons between insulators was no better than predicting none.", "caveats": ["By our own rule, a cell is partly crystallised if its cations' strongest Bragg peak is over half a perfect crystal's. Glassy ones have 0.15 to 0.4 of it, and some lie between.", "The hybrid's gaps of these glasses can miss those of real films by about 2 eV either way. Silica's is 9.9 eV against a measured 8.9 (Afanas'ev and Stesmans, 2000), and MgO's barriers on GaN are 2.3 eV for holes and 0.1 for electrons, against a measured 1.2 and 2.8 (Supardan and colleagues, 2019)."], "quench_ps": 14.1, "partly_crystallised": false, "density_g_cm3": 6.051, "optical_permittivity_zz": 3.343, "gap_ev": {"r2scan": 3.825, "hse06": 4.928, "dielectric_dependent_pbe0": 6.162, "dielectric_dependent_pbe0_with_vibrations": 5.687}, "cations": {"Ga": {"anions_around": 4.429, "median_bond_angstrom": 1.87}, "Ta": {"anions_around": 5.45, "median_bond_angstrom": 1.938}}, "largest_force_left_ev_angstrom": 0.06, "structure_from_learned_potential": {"lattice_angstrom": [[11.742, 0.0, 0.0], [0.0, 11.742, 0.0], [0.0, 0.0, 11.742]], "sites_fractional": [["Ga", 0.9386, 0.688, 0.859], ["O", 0.5954, 0.4608, 0.4943], ["O", 0.6988, 0.1357, 0.9258], ["Ga", 0.1063, 0.4769, 0.8356], ["O", 0.0916, 0.7153, 0.481], ["O", 0.6956, 0.8939, 0.906], ["O", 0.7349, 0.3872, 0.8613], ["O", 0.7488, 0.1638, 0.2464], ["O", 0.1447, 0.8299, 0.7336], ["O", 0.3684, 0.5858, 0.203], ["O", 0.1285, 0.5054, 0.6169], ["O", 0.5136, 0.1366, 0.164], ["O", 0.1007, 0.9851, 0.3649], ["O", 0.0018, 0.2588, 0.7059], ["Ta", 0.1751, 0.1014, 0.2916], ["Ga", 0.9591, 0.985, 0.4384], ["O", 0.3475, 0.3792, 0.6284], ["O", 0.7827, 0.6532, 0.8812], ["Ga", 0.7955, 0.6593, 0.0529], ["Ta", 0.4936, 0.287, 0.124], ["O", 0.719, 0.5323, 0.6657], ["Ga", 0.7587, 0.4782, 0.4971], ["Ta", 0.8684, 0.2211, 0.6277], ["O", 0.5449, 0.3522, 0.7197], ["O", 0.849, 0.2681, 0.0834], ["O", 0.6773, 0.9837, 0.4134], ["O", 0.4729, 0.9075, 0.0516], ["Ta", 0.0553, 0.3717, 0.3112], ["O", 0.7324, 0.2077, 0.7113], ["O", 0.2315, 0.571, 0.7838], ["O", 0.6378, 0.7115, 0.0639], ["O", 0.8835, 0.0358, 0.0496], ["Ta", 0.4, 0.017, 0.474], ["Ga", 0.3281, 0.4675, 0.2979], ["O", 0.2718, 0.949, 0.5477], ["Ta", 0.2832, 0.7009, 0.142], ["O", 0.1895, 0.4263, 0.2409], ["O", 0.8906, 0.0019, 0.285], ["O", 0.1353, 0.6675, 0.1782], ["Ta", 0.7754, 0.8662, 0.2696], ["Ga", 0.5682, 0.49, 0.648], ["O", 0.8545, 0.6072, 0.4889], ["Ga", 0.6046, 0.8415, 0.4562], ["Ta", 0.6346, 0.2656, 0.839], ["Ta", 0.6219, 0.087, 0.3013], ["Ta", 0.0155, 0.5921, 0.5383], ["O", 0.3363, 0.3023, 0.0847], ["Ta", 0.7985, 0.0187, 0.9178], ["O", 0.0999, 0.053, 0.7926], ["O", 0.3874, 0.4791, 0.9329], ["Ta", 0.8015, 0.3856, 0.1854], ["Ta", 0.3711, 0.6118, 0.8574], ["Ga", 0.1329, 0.2024, 0.7688], ["Ta", 0.8264, 0.7699, 0.5715], ["O", 0.6671, 0.7676, 0.3364], ["O", 0.2732, 0.1813, 0.7072], ["O", 0.4935, 0.1713, 0.8041], ["O", 0.9705, 0.4585, 0.187], ["O", 0.9569, 0.6511, 0.013], ["O", 0.0589, 0.1486, 0.1797], ["O", 0.9621, 0.5274, 0.8122], ["O", 0.5839, 0.2152, 0.3893], ["O", 0.3119, 0.5167, 0.4466], ["O", 0.0405, 0.9227, 0.5749], ["O", 0.1736, 0.3325, 0.8571], ["O", 0.3042, 0.6992, 0.9801], ["O", 0.5502, 0.3052, 0.9772], ["O", 0.2721, 0.0536, 0.1747], ["Ta", 0.8991, 0.139, 0.1792], ["O", 0.4948, 0.724, 0.8648], ["O", 0.6766, 0.9587, 0.1875], ["O", 0.439, 0.5705, 0.6975], ["O", 0.1266, 0.2427, 0.3706], ["O", 0.284, 0.699, 0.594], ["O", 0.8678, 0.847, 0.4339], ["O", 0.9014, 0.1063, 0.5239], ["O", 0.6717, 0.7629, 0.5762], ["O", 0.3016, 0.1158, 0.395], ["O", 0.7756, 0.5129, 0.1001], ["O", 0.3271, 0.8295, 0.2164], ["O", 0.8861, 0.0559, 0.7941], ["O", 0.962, 0.8425, 0.8653], ["O", 0.7444, 0.4296, 0.3427], ["Ga", 0.0476, 0.5631, 0.1005], ["Ta", 0.2933, 0.5295, 0.6015], ["O", 0.6356, 0.3493, 0.182], ["O", 0.4707, 0.9936, 0.3209], ["O", 0.4686, 0.8753, 0.5095], ["O", 0.9174, 0.2838, 0.2856], ["Ga", 0.2608, 0.3862, 0.9855], ["O", 0.1449, 0.4941, 0.9948], ["Ta", 0.1829, 0.8231, 0.5826], ["Ga", 0.7934, 0.5158, 0.804], ["Ta", 0.0052, 0.9367, 0.7414], ["Ga", 0.592, 0.3688, 0.3572], ["O", 0.4649, 0.1284, 0.5694], ["O", 0.9458, 0.6825, 0.6639], ["O", 0.4502, 0.3733, 0.2774], ["O", 0.8435, 0.3558, 0.5522], ["Ga", 0.3999, 0.9677, 0.1787], ["O", 0.834, 0.7706, 0.1623], ["O", 0.022, 0.4746, 0.4251], ["Ta", 0.5721, 0.8147, 0.9728], ["Ta", 0.4166, 0.2339, 0.6805], ["O", 0.8516, 0.8856, 0.6723]]}, "structure_after_r2scan": {"lattice_angstrom": [[11.953, -0.101, 0.167], [-0.101, 11.566, -0.234], [0.167, -0.234, 11.385]], "sites_fractional": [["Ga", 0.9112, 0.7219, 0.8517], ["O", 0.5864, 0.4659, 0.4952], ["O", 0.7161, 0.1324, 0.9045], ["Ga", 0.097, 0.4761, 0.8547], ["O", 0.052, 0.6864, 0.5263], ["O", 0.7015, 0.893, 0.8914], ["O", 0.73, 0.3888, 0.8698], ["O", 0.7484, 0.1764, 0.2494], ["O", 0.123, 0.817, 0.7356], ["O", 0.3486, 0.6139, 0.2126], ["O", 0.1285, 0.4762, 0.6232], ["O", 0.5126, 0.1335, 0.1626], ["O", 0.1009, 0.9908, 0.3306], ["O", 0.042, 0.2513, 0.7069], ["Ta", 0.1822, 0.1092, 0.265], ["Ga", 0.9784, 0.9879, 0.4301], ["O", 0.3452, 0.3544, 0.622], ["O", 0.7687, 0.6533, 0.8828], ["Ga", 0.7844, 0.6585, 0.0534], ["Ta", 0.4902, 0.2856, 0.1183], ["O", 0.7083, 0.5171, 0.6698], ["Ga", 0.7496, 0.4747, 0.5084], ["Ta", 0.9034, 0.2206, 0.6403], ["O", 0.5391, 0.3418, 0.7216], ["O", 0.8501, 0.2727, 0.0777], ["O", 0.6834, 0.9962, 0.4189], ["O", 0.4811, 0.9102, 0.0394], ["Ta", 0.0588, 0.3843, 0.2988], ["O", 0.754, 0.2274, 0.6939], ["O", 0.2299, 0.5492, 0.7906], ["O", 0.6381, 0.7213, 0.0734], ["O", 0.8772, 0.0409, 0.0379], ["Ta", 0.3771, 0.9824, 0.4535], ["Ga", 0.3262, 0.479, 0.289], ["O", 0.2595, 0.8745, 0.4708], ["Ta", 0.2656, 0.7245, 0.1448], ["O", 0.1944, 0.4363, 0.2071], ["O", 0.8911, 0.0125, 0.281], ["O", 0.1159, 0.7034, 0.1863], ["Ta", 0.783, 0.8715, 0.2685], ["Ga", 0.5563, 0.482, 0.655], ["O", 0.8557, 0.5937, 0.4958], ["Ga", 0.6195, 0.8546, 0.4726], ["Ta", 0.6438, 0.2561, 0.8274], ["Ta", 0.6239, 0.0904, 0.304], ["Ta", 0.9841, 0.5272, 0.5935], ["O", 0.3395, 0.3009, 0.0841], ["Ta", 0.8143, 0.0118, 0.8942], ["O", 0.1154, 0.0558, 0.8143], ["O", 0.3714, 0.4928, 0.9678], ["Ta", 0.7985, 0.3852, 0.1889], ["Ta", 0.3613, 0.6095, 0.8704], ["Ga", 0.1496, 0.208, 0.8113], ["Ta", 0.846, 0.7599, 0.5577], ["O", 0.6814, 0.7731, 0.3462], ["O", 0.3025, 0.1996, 0.7959], ["O", 0.5313, 0.1404, 0.7658], ["O", 0.967, 0.4758, 0.1887], ["O", 0.9473, 0.6503, 0.9877], ["O", 0.0567, 0.1521, 0.1591], ["O", 0.9615, 0.4851, 0.7776], ["O", 0.5688, 0.2177, 0.3945], ["O", 0.3018, 0.5036, 0.4459], ["O", 0.0707, 0.9461, 0.5691], ["O", 0.1468, 0.3353, 0.9119], ["O", 0.2925, 0.7205, 0.9778], ["O", 0.5466, 0.2878, 0.9655], ["O", 0.2797, 0.0695, 0.1389], ["Ta", 0.9008, 0.1429, 0.1747], ["O", 0.498, 0.7068, 0.87], ["O", 0.6848, 0.9602, 0.187], ["O", 0.4274, 0.5573, 0.7036], ["O", 0.1451, 0.2587, 0.3432], ["O", 0.2735, 0.6793, 0.6047], ["O", 0.8878, 0.8498, 0.4216], ["O", 0.9245, 0.1198, 0.5143], ["O", 0.6961, 0.7749, 0.5824], ["O", 0.3001, 0.0988, 0.3727], ["O", 0.7719, 0.5155, 0.1091], ["O", 0.3159, 0.859, 0.2107], ["O", 0.9007, 0.0785, 0.7658], ["O", 0.9373, 0.8783, 0.8682], ["O", 0.7447, 0.412, 0.3568], ["Ga", 0.0303, 0.5959, 0.105], ["Ta", 0.2883, 0.5043, 0.6074], ["O", 0.6326, 0.3509, 0.1811], ["O", 0.4787, 0.984, 0.3134], ["O", 0.4814, 0.8838, 0.5207], ["O", 0.9249, 0.2909, 0.2844], ["Ga", 0.2386, 0.4049, 0.0358], ["O", 0.1388, 0.5291, 0.0056], ["Ta", 0.1667, 0.7851, 0.575], ["Ga", 0.7949, 0.511, 0.8041], ["Ta", 0.0256, 0.9497, 0.7335], ["Ga", 0.5833, 0.3711, 0.3558], ["O", 0.3896, 0.0963, 0.5778], ["O", 0.9125, 0.665, 0.693], ["O", 0.4485, 0.3873, 0.2707], ["O", 0.8874, 0.3845, 0.5793], ["Ga", 0.4078, 0.9896, 0.163], ["O", 0.8442, 0.7697, 0.1583], ["O", 0.0364, 0.4742, 0.4301], ["Ta", 0.5804, 0.8115, 0.9659], ["Ta", 0.4166, 0.2155, 0.6902], ["O", 0.8857, 0.8819, 0.6573]]}, "run_times": ["r²SCAN and HSE06 on the channel's crystal in our DFT code (8 atoms): 8 s on 16 vCPUs (Intel Xeon).", "melt, quench and vibrations of the glass with PET-MAD, 6 runs (105 atoms): 2,636 to 2,889 s each on 4 vCPUs (AMD EPYC).", "r²SCAN relaxation of the glass in our DFT code, 6 runs (105 atoms): 192 to 932 s each on 16 vCPUs (AMD EPYC, Intel Xeon).", "levels of the glass in our DFT code, once with HSE06 and twice with dielectric-dependent PBE0, 6 runs (105 atoms): 303 to 545 s each on 16 vCPUs (AMD EPYC, Intel Xeon).", "melt and quench of the insulator on the channel with PET-MAD, 10 runs (273 atoms): 771 to 1,525 s each on 16 vCPUs (AMD EPYC, Intel Xeon).", "r²SCAN relaxation of the stack in our DFT code, 10 runs (369 atoms): 169 to 576 s each on 16 vCPUs (AMD EPYC, Intel Xeon)."]}